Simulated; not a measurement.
{"formula": "NaNO2", "space_group": "Imm2", "property": "the optical frequencies, with the atoms that move in each", "method": {"name": "lattice dynamics at Γ, starting from the crystal as relaxed in r²SCANh", "program": "our DFT code", "run_in": "r²SCANh", "as_run": ["Our DFT code calculated the vibrations at Γ by perturbation theory in r²SCANh, for the relaxed crystal."], "in_general": "The harmonic frequencies at the zone centre of the primitive cell are calculated in the ground state's own method and magnetic order, for a metal or an insulator. They leave out the longitudinal shift, anharmonicity and the rest of the zone, so they can't show that a crystal is stable. Against 15 or more crystals' measurements, r²SCAN's and HSE06's highest frequency was typically 2 or 3% off, more if soft. Our DFT code gives the force constants, or VASP the forces on displaced atoms, from which our own scripts take them. The scripts impose the crystal's symmetry and the acoustic sum rule, and find the modes."}, "notes": ["Our DFT code calculated the vibrations at Γ by perturbation theory in r²SCANh, for the relaxed crystal."], "structure": {"cell": {"a": 3.484, "b": 5.372, "c": 5.506}, "sites": [["Na", "2a", 0, 0, 0], ["N", "2a", 0, 0, 0.4647], ["O", "4d", 0, 0.1955, 0.5875]], "relaxed_in": "r²SCANh", "starting_structure": "a measured one from the Crystallography Open Database"}, "values": {"lowest_optical_vibration_at_Γ_in_cm⁻¹": 138, "highest_vibration_at_Γ_without_the_longitudinal_shift_in_cm⁻¹": 1404}, "notes_on_the_results": {"notes": ["Optical vibrations at Γ in cm⁻¹, each with the element that has the largest share of its kinetic energy: 138 (100% O), 167 (62% Na), 172 (64% O), 212 (53% O), 216 (67% Na), 253 (51% N), 858 (82% O), 1295 (64% N), 1404 (52% N). In a polar crystal these are the transverse frequencies.", "Each element's frequency in cm⁻¹, if one of its atoms moved in every primitive cell, all in step, with the other atoms held, as a root mean square over sites and directions: Na 163, N 872 and O 613. That leaves out the forces between an atom and its own copies, the nearest 3.5 Å away, so an atom that moved alone could be far faster. The root mean square of all the frequencies at Γ, with the three acoustic ones as zero, is 620 cm⁻¹."]}, "run_times": {"this_calculation": ["Our DFT code, r²SCANh DFPT Γ-point phonons with their ground state (4 atoms, 256 k-points): 2.1 min on 16 vCPUs (AMD EPYC)."]}}